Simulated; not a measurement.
{"material": "amorphous SiO₂/largely crystalline HfO₂ with an oxide layer of 50% Dy and 50% Ga", "family": "dipole layers between amorphous silica and largely crystalline hafnia", "design": {"dopant": "Ga", "codopant": "Dy", "share": 50}, "added_cations_1e14_per_cm2": {"Dy": 3.63, "Ga": 3.63}, "method": "Learned potentials made this structure. NEP89 quenched the two films, and PET-MAD relaxed them, and then, with every mass set to 25 u, melted the middle of the stack at 5000 K, held it at 3200 K for 4.5 ps, cooled it to 1400 K in 9 ps and then to 100 K, and relaxed it. r²SCAN in our DFT code at 500 eV (PAW, Γ point, dipole correction) then relaxed it for up to 12 steps, towards 0.12 eV/Å. Atoms tagged 0 stayed where the potentials put them, and those tagged 2 moved as one body. The undoped stacks' and crystalline oxides' values were calculated beforehand in our DFT code, with the same PAW files. A threshold shift is the vacuum step of a blank, which is the same stack with a layer of HfO₂, less this stack's. The learned potential is poor for open 4f shells, so it melted Y in place of Dy, and only the DFT relaxation tells the two apart. There Dy is trivalent, with its 4f electrons held in the core, so their levels are left out of the gap.", "check_against_measurements": "This method missed its check: for six elements, differences between mean shifts were 0.32 V off, where 0.25 was allowed and predicting no change gives 0.44. That supports a large change's direction, and not its size. The other quantities are unchecked. Measured with Dy alone, in other stacks: about −0.25 V from a 1 nm cap, of which an unknown share reached the interface (Van Elshocht et al., Journal of Vacuum Science and Technology B 27, 209, 2009). No measured shift was compared for Ga.", "limits": "There is no silicon channel, gate metal or fixed charge, and the layer was put at the interface by hand. The potentials have no explicit long-range electrostatics. PET-MAD's energies favour large dipoles more than r²SCAN's do, so it probably exaggerates differences between layers. The slab's free faces can set its gap. The melt's height is fixed by an assumed volume for each oxide, which the added thickness mostly repeats.", "note": "This is one small glass. Its step scatters from glass to glass by 0.6 to 1.2 V, depending on the layer, so only the mean of many is a prediction. A state's shares are as our DFT code divides it among the atoms, and another division would give other shares.", "caution": "Some of these results are doubtful; see the notes after them.", "zero_of_the_shifts": "The blank only adds HfO₂ to HfO₂, which should shift nothing, yet its vacuum step lies 0.26 ± 0.05 V from that of the stack with no layer, for an unknown cause. So the zero of these shifts is unsure by about that much, and those from the blank were mostly more negative than the measured ones. This layer's mean shift is negative from the blank and positive from the stack with no layer, so the calculation doesn't show which way it moves a threshold.", "threshold_shift_of_all_cells_V": {"mean": -0.204, "standard_error": 0.069, "cells": 127, "mean_from_the_stack_with_no_layer": 0.061}, "r2SCAN": {"vacuum_step_hafnia_less_silica_eV": -0.915, "slab_gap_eV": 4.182, "highest_filled_state_shares": {"Si": 0.0, "O": 0.95, "Hf": 0.05, "Ga": 0.0, "Dy": 0.0}, "lowest_empty_state_shares": {"Si": 0.03, "O": 0.6, "Hf": 0.2, "Ga": 0.1, "Dy": 0.08}, "threshold_shift_V": -0.478, "largest_force_left_eV_per_angstrom": 0.115, "dopants": {"Dy": {"effective_coordination_number": 5.07, "oxygen_bond_angstrom": 2.24, "share_of_its_oxygens_on_Si": 0.17, "share_of_its_oxygens_on_Hf": 0.78}, "Ga": {"effective_coordination_number": 4.08, "oxygen_bond_angstrom": 1.863, "share_of_its_oxygens_on_Si": 0.13, "share_of_its_oxygens_on_Hf": 0.73}}, "Si_O_Si_bridges": 45, "oxygens_on_one_Si": 6, "O_O_bonds": 0}, "structure_from_the_learned_potentials": {"cell_angstrom": [10.5, 10.5, 29.0], "elements": "Si O O O O O O O O O Si Si O Si O O O O O Si O O Si Si Si O O Si O O O O O Si Si Si Si O O O Si O Si O O Si O Si O O O O O O O Si Si O O Si O Si Si O O Si O O O O O Si Hf Hf O Hf Hf O O O Hf O Hf O O O O O O O O O O O Hf Hf O O O O O O O O O O O Hf O O O Hf O Hf Hf O Hf O O Hf O Hf Hf O O Hf O O Hf O O Hf Hf O Hf O O O Hf O Hf O O Hf O O O O O Ga Dy O Ga Dy O O Dy Dy Ga O O O Ga O", "tags": "01001000000011111010000110011010001111010101011010101011001001100001111011121212221222222221112211222112122112121211121212221112211121211112122111111111111111111111", "positions_angstrom": [[1.001, 0.464, 6.308], [0.714, 9.67, 10.337], [0.733, 9.462, 5.682], [10.414, 1.648, 5.967], [0.272, 8.862, 12.851], [9.079, 9.995, 8.646], [3.467, 5.588, 7.52], [7.79, 6.24, 5.32], [2.524, 7.428, 5.695], [0.857, 7.606, 7.633], [3.625, 1.691, 6.772], [9.263, 5.832, 5.903], [9.545, 5.846, 12.048], [4.3, 9.758, 12.054], [5.965, 2.33, 12.766], [5.022, 4.764, 18.137], [7.671, 4.209, 12.568], [1.061, 4.887, 7.87], [2.68, 9.671, 12.106], [0.24, 6.236, 8.263], [2.949, 3.075, 7.259], [9.174, 3.035, 8.0], [0.988, 7.881, 6.031], [8.1, 5.753, 12.807], [3.494, 3.038, 10.513], [4.939, 6.402, 5.372], [7.831, 2.153, 5.942], [0.66, 2.133, 11.072], [0.197, 6.158, 9.865], [4.55, 7.909, 7.452], [4.738, 2.306, 9.802], [6.599, 3.22, 8.0], [0.977, 0.293, 7.914], [2.572, 4.368, 8.133], [7.428, 2.693, 12.037], [0.009, 0.056, 9.179], [9.854, 5.038, 10.695], [7.343, 8.977, 10.499], [10.41, 6.859, 5.31], [5.075, 8.328, 11.959], [3.802, 6.824, 6.487], [7.457, 2.582, 10.385], [9.294, 2.764, 6.376], [8.546, 4.696, 9.773], [5.089, 1.95, 6.104], [6.331, 7.801, 11.08], [2.883, 4.254, 9.67], [7.906, 3.385, 8.977], [2.246, 2.026, 10.762], [3.947, 0.714, 8.005], [4.81, 10.376, 13.448], [9.305, 6.053, 7.527], [10.267, 1.487, 9.907], [6.349, 5.993, 7.482], [0.162, 3.669, 11.186], [4.668, 3.309, 13.163], [7.565, 9.588, 8.976], [6.233, 4.165, 5.545], [6.254, 9.775, 15.613], [6.339, 5.727, 5.875], [6.504, 0.295, 8.75], [4.996, 0.772, 9.27], [1.092, 9.814, 11.92], [2.498, 0.951, 5.86], [7.126, 8.416, 7.957], [6.422, 2.822, 6.413], [9.533, 4.225, 5.651], [7.101, 6.762, 12.026], [5.708, 7.09, 9.76], [3.937, 3.8, 11.835], [4.638, 10.418, 10.591], [5.906, 7.376, 8.187], [1.872, 2.808, 19.536], [8.742, 3.09, 19.485], [1.766, 1.449, 17.754], [8.805, 7.111, 23.261], [1.857, 8.138, 19.56], [1.802, 8.365, 21.676], [4.53, 8.865, 17.753], [1.805, 0.39, 21.871], [3.554, 9.777, 22.16], [5.304, 8.365, 21.678], [0.068, 0.396, 18.409], [0.057, 5.961, 23.684], [3.554, 3.154, 23.632], [8.804, 5.638, 21.875], [0.054, 8.401, 23.633], [5.303, 3.114, 21.675], [7.05, 3.153, 23.631], [7.054, 8.403, 23.636], [3.556, 0.714, 23.685], [0.265, 6.302, 16.179], [7.118, 4.297, 15.98], [3.023, 4.849, 15.758], [3.555, 4.526, 22.16], [0.054, 9.776, 22.163], [3.809, 1.82, 19.22], [3.584, 6.996, 19.924], [0.055, 3.152, 23.629], [7.053, 0.714, 23.69], [1.805, 3.116, 21.675], [7.081, 9.468, 20.093], [3.41, 4.199, 20.082], [3.555, 5.963, 23.687], [10.461, 7.14, 19.257], [8.804, 8.365, 21.678], [5.306, 0.39, 21.871], [8.726, 8.505, 19.488], [3.711, 2.319, 14.032], [5.303, 5.64, 21.872], [0.085, 4.344, 19.96], [7.054, 9.776, 22.165], [0.099, 1.78, 19.862], [1.806, 7.11, 23.258], [3.373, 0.094, 18.156], [2.841, 7.876, 15.276], [5.338, 1.073, 15.026], [8.803, 0.389, 21.876], [4.722, 2.687, 16.32], [5.305, 1.861, 23.259], [7.119, 4.336, 20.088], [8.804, 1.861, 23.26], [5.304, 7.111, 23.261], [7.053, 5.964, 23.685], [3.396, 9.616, 19.99], [4.647, 8.538, 15.829], [8.892, 9.866, 17.925], [0.055, 0.713, 23.686], [1.806, 1.862, 23.258], [9.008, 4.525, 17.764], [0.064, 9.581, 20.027], [0.263, 5.456, 18.2], [7.053, 4.527, 22.16], [7.455, 7.21, 18.679], [0.055, 4.526, 22.159], [8.42, 6.248, 14.294], [7.005, 2.103, 19.002], [9.359, 1.984, 17.732], [5.472, 3.188, 19.5], [1.807, 5.64, 21.868], [5.124, 4.662, 15.948], [3.55, 8.404, 23.63], [8.804, 3.115, 21.676], [8.618, 2.948, 16.176], [1.655, 9.462, 18.019], [10.198, 2.619, 14.962], [2.172, 6.553, 17.974], [7.4, 1.459, 15.653], [5.546, 6.744, 16.097], [8.083, 10.041, 16.109], [9.992, 7.898, 14.6], [1.707, 3.998, 17.921], [3.496, 5.539, 18.824], [2.483, 2.734, 15.952], [0.602, 0.991, 12.357], [5.176, 4.575, 13.972], [5.503, 8.029, 19.524], [7.733, 6.355, 16.62], [2.127, 6.425, 16.05], [9.573, 10.253, 14.931], [3.834, 0.235, 16.122], [8.49, 1.661, 12.623], [9.743, 1.193, 13.835], [8.45, 8.218, 16.006]]}, "structure_after_r2SCAN": {"cell_angstrom": [10.5, 10.5, 29.0], "elements": "Si O O O O O O O O O Si Si O Si O O O O O Si O O Si Si Si O O Si O O O O O Si Si Si Si O O O Si O Si O O Si O Si O O O O O O O Si Si O O Si O Si Si O O Si O O O O O Si Hf Hf O Hf Hf O O O Hf O Hf O O O O O O O O O O O Hf Hf O O O O O O O O O O O Hf O O O Hf O Hf Hf O Hf O O Hf O Hf Hf O O Hf O O Hf O O Hf Hf O Hf O O O Hf O Hf O O Hf O O O O O Ga Dy O Ga Dy O O Dy Dy Ga O O O Ga O", "tags": "01001000000011111010000110011010001111010101011010101011001001100001111011121212221222222221112211222112122112121211121212221112211121211112122111111111111111111111", "positions_angstrom": [[1.001, 0.464, 6.308], [0.732, 9.675, 10.304], [0.733, 9.462, 5.682], [10.414, 1.648, 5.967], [0.262, 8.872, 12.79], [9.079, 9.995, 8.646], [3.467, 5.588, 7.52], [7.79, 6.24, 5.32], [2.524, 7.428, 5.695], [0.857, 7.606, 7.633], [3.625, 1.691, 6.772], [9.263, 5.832, 5.903], [9.552, 5.865, 12.043], [4.304, 9.762, 12.028], [5.998, 2.357, 12.736], [5.091, 4.94, 17.992], [7.749, 4.179, 12.563], [1.061, 4.887, 7.87], [2.69, 9.651, 12.079], [0.24, 6.236, 8.263], [2.949, 3.075, 7.259], [9.174, 3.035, 8.0], [0.988, 7.881, 6.031], [8.101, 5.748, 12.786], [3.514, 3.046, 10.484], [4.939, 6.402, 5.372], [7.831, 2.153, 5.942], [0.683, 2.144, 11.048], [0.198, 6.166, 9.863], [4.55, 7.909, 7.452], [4.754, 2.295, 9.795], [6.599, 3.22, 8.0], [0.977, 0.293, 7.914], [2.572, 4.368, 8.133], [7.47, 2.681, 12.009], [0.008, 0.064, 9.172], [9.86, 5.044, 10.695], [7.346, 8.966, 10.495], [10.41, 6.859, 5.31], [5.102, 8.341, 11.979], [3.802, 6.824, 6.487], [7.466, 2.572, 10.365], [9.294, 2.764, 6.376], [8.547, 4.694, 9.779], [5.089, 1.95, 6.104], [6.328, 7.794, 11.073], [2.872, 4.256, 9.663], [7.906, 3.385, 8.977], [2.273, 2.037, 10.756], [3.947, 0.714, 8.005], [4.813, 10.449, 13.38], [9.305, 6.053, 7.527], [10.288, 1.503, 9.884], [6.349, 5.993, 7.482], [0.176, 3.677, 11.182], [4.724, 3.385, 13.082], [7.565, 9.588, 8.976], [6.233, 4.165, 5.545], [6.329, 9.866, 15.459], [6.339, 5.727, 5.875], [6.504, 0.295, 8.75], [4.997, 0.763, 9.26], [1.109, 9.815, 11.884], [2.498, 0.951, 5.86], [7.126, 8.416, 7.957], [6.422, 2.822, 6.413], [9.533, 4.225, 5.651], [7.086, 6.708, 11.972], [5.684, 7.102, 9.754], [3.997, 3.86, 11.758], [4.631, 10.38, 10.549], [5.906, 7.376, 8.187], [1.93, 2.971, 19.377], [8.795, 3.267, 19.325], [1.837, 1.605, 17.619], [8.86, 7.29, 23.091], [1.912, 8.296, 19.4], [1.857, 8.544, 21.506], [4.582, 8.99, 17.623], [1.86, 0.569, 21.701], [3.609, 9.956, 21.99], [5.359, 8.544, 21.508], [0.127, 0.558, 18.262], [0.113, 6.14, 23.514], [3.609, 3.333, 23.461], [8.86, 5.817, 21.704], [0.11, 8.58, 23.463], [5.358, 3.294, 21.505], [7.106, 3.332, 23.46], [7.109, 8.582, 23.466], [3.611, 0.893, 23.515], [0.356, 6.391, 15.986], [7.127, 4.371, 15.894], [3.072, 4.97, 15.575], [3.61, 4.705, 21.99], [0.11, 9.955, 21.992], [3.877, 1.986, 19.075], [3.62, 7.157, 19.784], [0.11, 3.332, 23.459], [7.109, 0.893, 23.519], [1.86, 3.295, 21.505], [7.13, 9.637, 19.922], [3.459, 4.37, 19.912], [3.61, 6.142, 23.517], [10.53, 7.305, 19.074], [8.859, 8.544, 21.508], [5.362, 0.569, 21.7], [8.774, 8.665, 19.34], [3.756, 2.417, 13.95], [5.358, 5.819, 21.701], [0.149, 4.515, 19.789], [7.109, 9.955, 21.994], [0.166, 1.938, 19.714], [1.861, 7.289, 23.088], [3.443, 0.24, 18.017], [2.926, 7.992, 15.106], [5.399, 1.185, 14.924], [8.859, 0.568, 21.705], [4.743, 2.812, 16.224], [5.36, 2.04, 23.088], [7.178, 4.503, 19.915], [8.859, 2.04, 23.09], [5.359, 7.29, 23.09], [7.108, 6.143, 23.514], [3.455, 9.779, 19.835], [4.699, 8.66, 15.695], [8.943, 10.032, 17.791], [0.11, 0.892, 23.515], [1.861, 2.042, 23.088], [9.071, 4.686, 17.598], [0.116, 9.745, 19.865], [0.325, 5.611, 18.034], [7.108, 4.706, 21.99], [7.5, 7.333, 18.612], [0.111, 4.706, 21.989], [8.381, 6.281, 14.264], [7.069, 2.273, 18.828], [9.428, 2.152, 17.593], [5.528, 3.345, 19.33], [1.862, 5.82, 21.698], [5.155, 4.776, 15.814], [3.606, 8.583, 23.46], [8.859, 3.294, 21.506], [8.659, 3.059, 16.033], [1.72, 9.625, 17.866], [10.244, 2.682, 14.834], [2.24, 6.704, 17.798], [7.457, 1.557, 15.542], [5.575, 6.858, 15.998], [8.128, 10.105, 16.005], [9.962, 7.9, 14.516], [1.756, 4.144, 17.748], [3.561, 5.714, 18.667], [2.5, 2.871, 15.822], [0.635, 0.992, 12.313], [5.269, 4.663, 13.841], [5.561, 8.165, 19.381], [7.71, 6.427, 16.595], [2.201, 6.553, 15.872], [9.623, 10.28, 14.861], [3.912, 0.333, 15.999], [8.506, 1.615, 12.565], [9.781, 1.215, 13.778], [8.489, 8.272, 15.985]]}, "notes_on_the_results": {"known_limit": "Where our DFT code holds a lanthanide's 4f shell in the core, it uses pslibrary's PAW files with an added f projector. That projector was set by agreement with VASP, so a repeat in VASP isn't wholly independent. "}, "run_times": ["melt and quench of 2 cells with the learned potential PET-MAD, 64 runs (164 atoms): 2,379 to 7,115 s each on 4 vCPUs (AMD EPYC, Intel Xeon).", "r²SCAN relaxation in our DFT code, 128 runs (164 atoms): 133 to 1,207 s each on 16 vCPUs (AMD EPYC, Intel Xeon).", "HSE06 single point in our DFT code, 4 runs (164 atoms): 446 to 975 s each on 16 vCPUs (AMD EPYC, Intel Xeon)."]}